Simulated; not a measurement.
{"formula": "BaIrZn2Sn", "space_group": "P4/mmm", "property": "Bader charges", "method": {"name": "r²SCAN, with Bader's analysis of the density", "program": "our DFT code", "known_error": "In our tests on over 100 crystals, our DFT code's and VASP's mean charges of an element differed by 0.01 e in the median, and by about 0.3 e at most, in perchlorates, where our DFT code's match a calculation with all the electrons."}, "notes": ["A Bader charge is not an oxidation state: in a salt it's usually smaller, and in an alloy it also counts how the atoms share the space.", "Our own script averages the atoms' charges, and gives any maximum of the density on a bond between two like atoms of a non-metal or metalloid to those atoms.", "Electrons between the atoms, as in an electride, count as an atom's unless the density has a maximum there.", "The values leave out spin–orbit coupling."], "values": {"mean_charges_e": {"Ba": 1.16, "Ir": -1.33, "Zn": 0.12, "Sn": -0.07}, "mean_basin_volumes_Å3": {"Ba": 28.6, "Ir": 25.7, "Zn": 20.2, "Sn": 28.8}}, "structure": {"cell": {"a": 4.94, "c": 5.06}, "sites": [["Ba", "1a", 0, 0, 0], ["Ir", "1d", 0.5, 0.5, 0.5], ["Zn", "2e", 0, 0.5, 0.5], ["Sn", "1c", 0.5, 0.5, 0]], "relaxed_in": "r²SCAN", "starting_structure": "a calculated one from the Alexandria database"}, "ground_state": {"method": "r²SCAN", "program": "our DFT code", "energy_above_hull_meV_per_atom": 124, "magnetic_order": "none"}, "run_times": {"this_property": ["Our DFT code, r²SCAN single point with Bader charges (5 atoms, 686 k-points): 20 s on 4 vCPUs (AMD EPYC)."]}}